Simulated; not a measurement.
{"material": "amorphous Ge₄₁Sb₇Se₂₈S₂₄", "family": "infrared chalcogenide glasses", "design": {"base": "Ge", "second": "S", "second_percent": 24, "third": "Sb", "third_percent": 7, "fourth": "Se", "fourth_percent": 28}, "nominal_atomic_percent": {"Ge": 41.0, "S": 24.0, "Sb": 7.0, "Se": 28.0}, "method": "One cell of this glass, which learned potentials quenched from the melt and DFT then relaxed. One cell's values scatter about the glass's. The melts were cooled under a load, which was chosen to bring six trial glasses near their measured densities. So fast a quench leaves more disorder than a real glass has, and the composition may really crystallise or unmix. VASP then calculated the cells in r²SCAN+rVV10 at one k-point, without spin. A cell counts as relaxed if no force is over 0.15 eV/Å. A learned potential proposes how the ions follow a strain or a field, and directions in which it slides are pinned. That can leave one cell's modulus a fifth too high. The moduli are Voigt's averages, an upper bound. Neighbours are counted within 0.4 Å of the sum of their covalent radii but not across four-membered rings, and their means are over the atoms. The mean bond length averages each kind of bond's median. The formation energy is from the elements' crystals and molecules, whose runs had their own cutoff and k-meshes, with no correction. The electrons' responses are plain r²SCAN's. The spectrum is of independent electrons on a finer mesh, with the empty bands raised by HSE06's shift. Tauc's line is fitted where α is 100,000 to 400,000 per cm. The index is at 1550 nm, from that spectrum alone. The index leaves out the defects' absorption, below the Tauc gap or under 0.25 eV in r²SCAN. A nearly gapless cell's index can be a fifth from the others'.", "check_against_measurements": {"summary": "Against measurements on chalcogenide films and glasses, this method's mean error, and its root-mean-square error in a change, were: density 3% low and 4% (32 cases, and 1 with no value); Young's modulus 14% low and 20% (32 cases); index 7% high and 11% (18 cases); dielectric constant κ 4% high and 24% (8 cases, and 2 with no value); Tauc gap 22% low and 29% (27 cases). Over amorphous materials of all sorts, they were 1% high and 2% for 50 bond lengths, and 1% high and 13% for 53 coordination numbers. Between like materials the Tauc gap did no better than predicting no change. There were too few cases to judge dielectric constant κ. No formation energy or thermal conductivity was compared.", "properties": {"density": {"bar": "met", "least_change_taken_as_resolved": "10%"}, "Young's modulus": {"bar": "missed, with an error in a change of 20%, against a bar of 13% and 44% for predicting no change", "least_change_taken_as_resolved": "22%"}, "refractive index": {"bar": "missed, with an error in a change of 11%, against a bar of 3.5% and 22% for predicting no change", "least_change_taken_as_resolved": "13%"}, "mean bond length": {"bar": "missed, with an error in a change of 2.7% among films, against a bar of 2% and 22% for predicting no change", "least_change_taken_as_resolved": "4%"}, "mean coordination number": {"bar": "missed, with an error in a change of 13% (15% among films), against a bar of 10% and 69% for predicting no change", "least_change_taken_as_resolved": "17%"}}, "failed": {"Tauc gap, between like materials": "an error in a change of 29%, against a bar of 9% and 24% for predicting no change"}}, "atoms_in_the_cell": {"Ge": 41, "S": 24, "Sb": 6, "Se": 28}, "density_g_per_cm3": 4.251, "youngs_modulus_gpa": 22.725, "mean_coordination": 2.929, "mean_bond_length_angstrom": 2.437, "formation_energy_ev_per_atom": -0.152, "static_dielectric_constant": 19.402, "refractive_index": 3.353, "tauc_gap_ev": 0.949, "bulk_modulus_gpa": 19.66, "shear_modulus_gpa": 8.691, "electronic_dielectric_constant": 10.138, "hse06_gap_between_levels_at_gamma_ev": 0.982, "failures": [], "structure_from_the_learned_potential": {"cubic_cell_side_angstrom": 13.698, "positions_angstrom": {"Ge": [[7.38, 13.461, 0.864], [7.531, 2.425, 3.098], [11.908, 13.419, 5.683], [4.43, 7.45, 9.103], [9.214, 5.515, 7.502], [0.88, 3.979, 5.416], [10.745, 2.187, 8.378], [13.078, 9.558, 6.377], [1.14, 5.465, 8.753], [4.391, 2.375, 11.49], [8.318, 4.128, 0.364], [7.624, 10.238, 11.98], [3.951, 3.035, 1.501], [1.858, 1.393, 10.147], [8.411, 3.229, 10.264], [2.144, 9.444, 2.654], [5.715, 13.035, 10.727], [2.817, 9.714, 12.368], [3.597, 13.125, 7.14], [10.833, 10.172, 5.345], [11.81, 2.218, 6.054], [6.283, 10.448, 8.392], [0.579, 5.734, 2.262], [12.322, 1.481, 11.708], [1.91, 12.803, 0.176], [9.117, 13.58, 12.828], [0.767, 7.286, 12.42], [0.563, 7.555, 5.179], [4.962, 11.809, 3.455], [8.345, 12.716, 3.018], [8.725, 7.464, 12.993], [0.885, 11.881, 10.78], [13.526, 9.263, 8.978], [11.63, 9.7, 12.362], [6.85, 9.561, 0.708], [10.75, 12.205, 2.325], [7.119, 3.199, 6.429], [11.069, 12.125, 13.478], [9.112, 2.354, 12.463], [4.058, 11.963, 1.15], [9.035, 8.683, 6.115]], "S": [[10.109, 12.14, 6.077], [9.832, 5.607, 13.072], [3.826, 9.676, 0.948], [0.892, 13.481, 9.048], [9.202, 4.127, 5.795], [0.109, 3.774, 3.309], [5.816, 12.291, 13.455], [9.184, 8.712, 11.206], [3.171, 0.466, 11.763], [3.946, 3.891, 13.021], [2.946, 7.366, 12.033], [11.232, 2.982, 12.885], [3.833, 10.054, 4.276], [4.93, 9.061, 7.28], [2.54, 7.055, 7.868], [11.397, 10.228, 3.189], [1.886, 10.121, 9.374], [12.884, 13.476, 13.061], [6.42, 1.535, 11.427], [6.278, 1.723, 1.319], [7.059, 11.074, 3.871], [13.061, 7.304, 3.267], [10.528, 7.245, 6.993], [11.135, 0.649, 10.038]], "Sb": [[6.573, 5.601, 7.874], [2.783, 10.463, 6.75], [3.243, 6.712, 4.798], [1.414, 0.166, 3.71], [8.833, 6.65, 2.995], [6.386, 5.664, 1.669]], "Se": [[9.274, 8.728, 1.256], [6.684, 4.847, 10.338], [6.375, 7.36, 13.082], [6.124, 4.047, 3.976], [8.462, 9.619, 8.23], [5.607, 9.947, 10.646], [4.117, 0.006, 4.66], [0.19, 11.826, 6.019], [7.31, 7.645, 4.862], [3.181, 4.251, 5.56], [7.988, 0.745, 4.658], [10.465, 4.487, 9.386], [2.905, 6.209, 2.214], [12.202, 10.927, 10.183], [9.563, 3.184, 2.209], [1.947, 1.339, 1.357], [11.997, 0.307, 3.286], [13.568, 5.45, 0.002], [6.007, 12.722, 7.822], [8.336, 1.698, 8.426], [0.45, 9.434, 13.395], [3.564, 2.833, 9.291], [8.301, 12.35, 10.892], [13.331, 5.689, 6.584], [0.549, 2.066, 6.685], [0.949, 11.687, 2.332], [0.389, 2.917, 11.142], [13.244, 7.139, 10.236]]}}, "structure_relaxed_by_dft": {"cubic_cell_side_angstrom": 13.774, "positions_angstrom": {"Ge": [[7.468, 13.575, 0.787], [7.466, 2.502, 3.077], [11.952, 13.688, 5.451], [4.469, 7.442, 9.114], [9.346, 5.614, 7.636], [0.873, 4.042, 5.504], [10.804, 2.191, 8.339], [13.422, 9.907, 6.374], [1.148, 5.458, 8.782], [4.483, 2.315, 11.529], [7.846, 4.225, 0.216], [7.701, 10.194, 12.018], [3.967, 3.029, 1.417], [1.913, 1.307, 10.196], [8.547, 3.131, 10.36], [2.165, 9.609, 2.823], [5.744, 12.98, 10.887], [2.791, 9.713, 12.593], [3.357, 13.133, 7.215], [11.071, 10.329, 5.449], [11.859, 2.367, 6.031], [6.288, 10.53, 8.477], [0.548, 5.687, 2.291], [12.392, 1.435, 11.727], [1.96, 12.85, 0.119], [9.206, 13.621, 12.764], [0.786, 7.19, 12.576], [0.53, 7.704, 5.078], [4.958, 11.943, 3.489], [8.394, 12.876, 2.986], [8.725, 7.409, 13.022], [0.894, 11.776, 10.87], [13.527, 9.067, 8.948], [11.699, 9.7, 12.358], [6.926, 9.534, 0.744], [10.761, 12.244, 2.285], [7.293, 3.27, 6.415], [11.083, 12.093, 13.505], [9.166, 2.346, 12.669], [4.097, 12.044, 1.171], [9.251, 8.875, 6.332]], "S": [[10.27, 12.341, 6.038], [9.723, 5.51, 13.15], [3.811, 9.728, 1.07], [1.001, 13.41, 9.113], [9.327, 4.347, 5.817], [0.156, 3.722, 3.388], [5.922, 12.247, 13.585], [9.212, 8.621, 11.2], [3.238, 0.427, 11.826], [4.107, 3.892, 13.014], [2.967, 7.356, 12.271], [11.37, 2.9, 12.975], [3.883, 10.194, 4.394], [4.961, 9.115, 7.323], [2.56, 7.059, 7.865], [11.438, 10.31, 3.224], [1.85, 10.017, 9.435], [12.936, 13.4, 12.966], [6.492, 1.419, 11.455], [6.164, 1.617, 1.398], [7.077, 11.223, 3.81], [13.052, 7.25, 3.241], [10.635, 7.423, 7.411], [11.301, 0.639, 9.955]], "Sb": [[6.698, 5.586, 7.972], [2.723, 10.363, 6.946], [3.191, 6.789, 4.797], [1.407, 0.264, 3.677], [8.982, 6.682, 3.067], [6.348, 6.046, 2.099]], "Se": [[9.374, 8.695, 1.204], [6.805, 4.789, 10.409], [6.358, 7.399, 13.228], [6.126, 4.161, 4.061], [8.597, 10.236, 8.232], [5.65, 9.86, 10.687], [4.031, 0.074, 4.678], [0.218, 12.332, 5.832], [7.578, 7.88, 4.974], [3.185, 4.295, 5.555], [8.047, 0.84, 4.646], [10.585, 4.447, 9.441], [2.853, 6.266, 2.23], [12.317, 10.906, 10.226], [9.366, 3.361, 2.06], [2.005, 1.356, 1.208], [11.968, 0.4, 3.049], [13.617, 5.386, 0.028], [5.759, 12.793, 7.987], [8.402, 1.711, 8.391], [0.388, 9.356, 13.538], [3.611, 2.765, 9.325], [8.341, 12.329, 10.883], [13.41, 5.813, 6.589], [0.475, 2.137, 6.801], [0.956, 11.837, 2.332], [0.451, 2.819, 11.212], [13.347, 6.952, 10.515]]}}, "run_times": ["melt and quench on a learned NEP in LAMMPS, and an anneal on PET-MAD-S 1.6, 6 runs (99 to 101 atoms): 800 to 1,356 s each on 4 vCPUs (AMD EPYC, Intel Xeon).", "r²SCAN+rVV10 relaxation in VASP, 6 runs (99 to 101 atoms): 554 to 1,254 s each on 16 vCPUs (AMD EPYC, Intel Xeon).", "r²SCAN response to a field in VASP, 4 runs (99 to 101 atoms): 1,728 to 3,029 s each on 16 vCPUs (AMD EPYC, Intel Xeon).", "r²SCAN+rVV10 force constants in VASP, 4 runs (99 to 101 atoms): 380 to 750 s each on 16 vCPUs (AMD EPYC, Intel Xeon).", "r²SCAN+rVV10 elastic constants in VASP, 6 runs (99 to 101 atoms): 698 to 1,642 s each on 16 vCPUs (AMD EPYC, Intel Xeon).", "HSE06 levels in VASP, 4 runs (99 to 101 atoms): 178 to 205 s each on 16 vCPUs (AMD EPYC, Intel Xeon).", "r²SCAN optical spectrum in VASP, 4 runs (99 to 101 atoms): 604 to 775 s each on 16 vCPUs (AMD EPYC)."]}